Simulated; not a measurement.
{"formula": "Hf3Pd2Ga4", "space_group": "C2/m", "property": "plasma frequency and Fermi velocity", "method": {"name": "r²SCAN", "program": "The DFT code and BoltzTraP2 26.3.1", "known_error": "In our tests on 28 metals, its plasma frequencies missed the measured ones by 13% in the median and were mostly too high, most of all in the magnets Fe and FeSn, at 1.7 and 2.6 times the measured."}, "notes": ["BoltzTraP2 interpolated the bands from 988 irreducible k-points. The sums over the Fermi surface are at 300 K, without spin–orbit coupling. The plasma frequency is Drude's, unscreened. All electrons are taken to have one mean free path λ, which isn't calculated. Correlations that make electrons heavier are left out."], "values": {"plasma_frequency_eV": 3.32, "rms_fermi_velocity_1e5_m_per_s": 3.33, "resistivity_times_mean_free_path_1e-16_ohm_m2": 16.5, "lowest_plasma_frequency_eV": 2.73, "highest_plasma_frequency_eV": 4.14, "resistivity_times_mean_free_path_along_best_axis_1e-16_ohm_m2": 10.2, "resistivity_times_mean_free_path_along_worst_axis_1e-16_ohm_m2": 24.5}, "structure": {"cell": {"a": 9.691, "b": 4.388, "c": 8.251, "beta": 119.43}, "sites": [["Hf", "2a", 0, 0, 0], ["Hf", "4i", 0.3388, 0, 0.3257], ["Pd", "4i", 0.3885, 0, 0.7236], ["Ga", "4i", 0.0808, 0, 0.4121], ["Ga", "4i", 0.2969, 0, 0.9619]], "relaxed_in": "r²SCAN", "starting_structure": "a calculated one from the Alexandria database"}, "ground_state": {"method": "r²SCAN", "program": "dft", "energy_above_hull_meV_per_atom": 44, "magnetic_order": "none"}, "notes_on_the_results": {"notes": ["The plasma frequency is 4.14 eV at 11° from the normal to the bc plane, 2.90 at 11° from c and 2.73 along b, with a root mean square of 3.32. On their own k-mesh, these sums have 0.65 states per eV and atom at the Fermi level.", "The resistivity times λ is 10.2 × 10⁻¹⁶ Ω m² at 11° from the normal to the bc plane, 23.0 at 11° from c and 24.5 along b, with a harmonic mean of 16.5."]}, "run_times": {"this_property": ["r²SCAN single point with band energies, 5 runs (9 atoms, 288 k-points): from 11 s (bands at 134 k-points) to 27 s (bands at 988 k-points) on 16 vCPUs (AMD EPYC), summing to 98 s.", "BoltzTraP2, band interpolation and Boltzmann transport, 3 runs (9 atoms): from 3 s (5 bands, 134 irreducible k-points) to 8 s (6 bands, 988 irreducible k-points) on 4 vCPUs (AMD EPYC), summing to 16 s.", "Together these used 27 vCPU-minutes."]}}